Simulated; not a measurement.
{"formula": "Cu2GaAlTe4", "space_group": "I-42m", "property": "dielectric response", "method": {"name": "r²SCAN perturbation theory for the field, and r²SCAN+rVV10 finite displacements for the vibrations, at 0 K", "program": "dft"}, "notes": ["In our tests on crystals that have gaps under 1.5 eV and no Pb or Bi, the electronic permittivity was up to 40% off.", "Our six compounds of Cu had electronic permittivities 15 to 38% too high.", "The indices and the reflectance, at normal incidence, hold well below the gap and above the vibrations, and the polarisability is by Clausius and Mossotti's relation. A single permittivity is a mean over directions, and the single index and the reflectance follow from the mean electronic permittivity. The principal indices are listed lowest first, and the birefringence is their spread.", "Tensors have x along a and y in the plane of a and b, and a Born tensor is that of the atom at its site's listed position, with a row for each direction of the field.", "The listed frequencies are harmonic, at Γ and transverse, with each degenerate set given once. Stability away from Γ wasn't calculated.", "The static permittivity is for a cell that keeps its shape, so it leaves out any part from a piezoelectric strain.", "The values leave out spin–orbit coupling.", "The remaining notes are on the crystal's structure and ground state.", "r²SCAN+rVV10 puts Cu's and Ag's filled d levels too high, so such a compound's gap is typically 0.6 to 1.1 eV too narrow, and can close.", "With spin–orbit coupling a gap in r²SCAN+rVV10 is usually too narrow, so it needn't be nearer the real one than the gap without."], "caution": "Some of these results are doubtful; see the notes after them.", "structure": {"cell": {"a": 5.981, "c": 12.055}, "sites": [["Cu", "4d", 0, 0.5, 0.25], ["Ga", "2a", 0, 0, 0], ["Al", "2b", 0, 0, 0.5], ["Te", "8i", 0.2496, 0.2496, 0.3683]], "relaxed_in": "r²SCAN+rVV10", "starting_structure": "a calculated one from the Alexandria database"}, "values": {"static_permittivity": 11.9, "electronic_permittivity": 10.2, "ionic_permittivity": 1.71, "refractive_index": 3.19, "principal_refractive_indices": [3.152, 3.152, 3.257], "birefringence": 0.105, "reflectance_below_the_gap": 0.273, "electronic_polarisability_Å3_per_formula_unit": 38.8, "static_permittivity_tensor": [[12.0, 0, 0], [0, 12.0, 0], [0, 0, 11.6]], "electronic_permittivity_tensor": [[9.94, 0, 0], [0, 9.94, 0], [0, 0, 10.6]], "born_charges_e": [{"site": "Cu", "mean": 0.7, "tensor": [[0.73, 0.09, 0], [-0.09, 0.73, 0], [0, 0, 0.62]]}, {"site": "Ga", "mean": 2.56, "tensor": [[2.65, 0, 0], [0, 2.65, 0], [0, 0, 2.36]]}, {"site": "Al", "mean": 2.38, "tensor": [[2.58, 0, 0], [0, 2.58, 0], [0, 0, 1.98]]}, {"site": "Te", "mean": -1.58, "tensor": [[-1.67, -0.72, 0.14], [-0.72, -1.67, 0.14], [-0.02, -0.02, -1.4]]}], "infrared_active_frequencies_cm-1": [58, 84, 85, 152, 160, 179, 194, 209, 292, 326], "permittivity_that_each_adds": [0.07, 0.02, 0.01, 0.06, 0.07, 0.1, 0.62, 0.11, 0.5, 0.16], "other_optical_frequencies_cm-1": [69, 135, 139, 150, 183], "highest_polar_longitudinal_frequency_cm-1": 333}, "ground_state": {"method": "r²SCAN+rVV10", "program": "dft", "energy_above_hull_meV_per_atom": 9, "magnetic_order": "none"}, "notes_on_the_results": {"notes": ["The least direct gap is only 0.63 eV in r²SCAN, whose gaps are usually too narrow, so the electronic permittivity and the figures that follow from it may be too large. In our tests r²SCAN's ε∞ was 7% above measurement in GaAs, but 29% in Cu₂O, whose band edge has d states.", "Of the 1.71 that the ions add to the mean permittivity, 0.62 comes from the vibration at 194 cm⁻¹ (kinetic energy 63% Ga and 35% Te), 0.50 from that at 292 cm⁻¹ (88% Al and 12% Te) and 0.16 from that at 326 cm⁻¹ (85% Al and 11% Te). The polar vibrations' mean frequency, weighted by what each adds and taken over inverse squares, is 207 cm⁻¹. That leaves out those under 84 cm⁻¹, which together add only 0.07.", "The lowest optical vibration's kinetic energy is 60% Te, 22% Cu and 14% Ga, and the highest one's 85% Al and 11% Te."], "on_the_method": {"known_error": "In our tests against measurements, in r²SCAN, electronic permittivities over 5, in transition metals' compounds, were typically 16% too high (12 crystals), and static ones under 20 in those compounds were 13% off (10, mostly measured at room temperature)."}}, "run_times": {"this_property": ["r²SCAN+rVV10 finite-difference Γ-point phonons with their ground state (8 atoms, 200 k-points): 80 s on 16 vCPUs (AMD EPYC).", "r²SCAN DFPT permittivity and Born charges with their ground state (8 atoms, 200 k-points, further k-points of its own for the field's response): 47 s on 16 vCPUs (AMD EPYC).", "Together these used 34 vCPU-minutes."]}}